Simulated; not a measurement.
{"formula": "Ba2GdInSe5", "space_group": "Cmc2_1", "property": "relaxed structure and ground state", "method": {"name": "BLYP", "program": "dft", "in_general": "The crystal is relaxed with density functional theory in a plane-wave PAW code, using BLYP, a GGA functional, with spin. DFT starts from a learned potential's guess (PET-MAD or PET-OMat) where that lies near the starting structure, and from the starting structure too where the guess goes far. A few collinear magnetic orders are tried wherever a moment survives, and the relaxation keeps the starting symmetry unless such an order lowers it. All this is at 0 K, for perfectly ordered crystals, without zero-point energy, spin–orbit coupling, a Hubbard U or long-range dispersion forces."}, "structure": {"cell": {"a": 4.4, "b": 19.732, "c": 13.801}, "sites": [["Ba", "4a", 0, 0.1175, 0], ["Ba", "4a", 0, 0.131, 0.3623], ["Gd", "4a", 0, 0.2099, 0.6568], ["In", "4a", 0, 0.4443, 0.243], ["Se", "4a", 0, 0.0507, 0.6308], ["Se", "4a", 0, 0.2904, 0.0169], ["Se", "4a", 0, 0.3131, 0.3053], ["Se", "4a", 0, 0.3526, 0.6766], ["Se", "4a", 0, 0.4963, 0.9097]], "relaxed_in": "BLYP", "starting_structure": "a measured one from the Crystallography Open Database", "before_relaxation": {"space_group": "Cmc2_1", "cell": {"a": 4.269, "b": 18.79, "c": 13.269}, "sites": [["Ba", "4a", 0, 0.1166, 0], ["Ba", "4a", 0, 0.1319, 0.3678], ["Gd", "4a", 0, 0.2109, 0.664], ["In", "4a", 0, 0.4485, 0.2447], ["Se", "4a", 0, 0.0491, 0.6321], ["Se", "4a", 0, 0.2909, 0.0217], ["Se", "4a", 0, 0.3138, 0.314], ["Se", "4a", 0, 0.3581, 0.6814], ["Se", "4a", 0, 0.495, 0.9157]]}}, "values": {"volume_Å3_per_atom": 33.28, "density_g_per_cm3": 5.22, "formation_energy_eV_per_atom": -1.703, "band_gap_eV": 1.1, "least_direct_gap_eV": 1.1, "magnetic_order": "antiferromagnetic", "net_spin_moment_μB_per_formula_unit": 0.0, "largest_atomic_spin_moment_μB": 6.87}, "measured": ["Measured at 153 K: a = 4.269 Å, b = 18.790 Å and c = 13.269 Å (Yin et al., Inorganic Chemistry, 2012; COD 4329521). The relaxed volume is 12.6% larger. In the measured cell, the relaxed fractional coordinates put every atom within 0.11 Å of its measured place."], "notes_on_the_results": {"notes": ["Relaxed Ba₂GdInSe₅: space group Cmc2_1, 18 atoms in the primitive cell, 33.28 Å³ per atom, 5.22 g/cm³", "Neighbours: Ba1 and Ba2 have 8 Se at 3.34 to 4.03 Å [more Se from 4.80 Å]. Gd has 6 Se at 2.83 to 3.16 Å [GdSe₆ octahedron, uneven bonds, angles 84 to 97°]. In has 4 Se (1 at 2.58, 2 at 2.69 and 1 at 2.73 Å) [InSe₄, with angles of 99, 102, 110 and 120°]. Se1 has 2 In at 2.69 Å (110° apart), 1 Gd at 3.16 Å and 2 Ba at 3.78 and 4.03 Å. Se2 has 2 Gd at 2.93 Å (97° apart) and 3 Ba (1 at 3.42 and 2 at 3.44 Å). Se3 has 1 In at 2.73 Å, 2 Gd at 3.04 Å and 3 Ba (1 at 3.68 and 2 at 3.73 Å). Se4 has 1 Gd at 2.83 Å and 4 Ba (2 at 3.34 and 2 at 3.39 Å). Se5 has 1 In at 2.58 Å and 4 Ba (2 at 3.40 and 2 at 3.48 Å). The shortest Gd–In distance is 3.94 Å.", "Formation energy: −1.703 eV per atom, from bcc Ba (space group Im-3m), hcp Gd (space group P6_3/mmc, antiferromagnetic in BLYP, unlike the real metal), tetragonal In (space group I4/mmm) and trigonal Se (space group P3_121).", "Magnetism: antiferromagnetic, with no net moment. Spins are opposed in all of the Gd–Gd pairs at 4.40 Å. The spins form (110) layers 1.8 to 2.5 Å apart, two up and two down. The moments within atomic spheres, whose radii are about 0.4 of each atom's shortest bond and so grow with it, are Gd ±6.87 μB.", "This is the lowest state found from seven collinear starts. On the structure relaxed from parallel spins, rougher runs with fewer k-points give the states these energies in meV per Gd, by the share of Gd–Gd pairs that are opposed: this order (all at 4.40 Å, half at 7.41 Å and half at 10.11 Å), −2.1; none at 4.40 Å, all at 7.41 Å and none at 10.11 Å, −0.3; none at 4.40 Å, all at 7.41 Å and all at 10.11 Å, −0.3; none at 4.40 Å, half at 7.41 Å and all at 10.11 Å, −0.3; parallel, 0. With the full k-points, and relaxed only where that promised a gain, this state lies 2.1 meV per Gd below parallel spins. Relaxing this order promised next to no gain, so its structure is the one to which the parallel start relaxed. The list leaves out further states, from −0.1 up.", "Band gap (BLYP): 1.10 eV, direct. That is in the zone of the magnetic cell, which is twice as large as the crystal's primitive cell and folds its bands."]}, "run_times": {"this_calculation": ["BLYP single point, 9 runs (spin-polarised): from 16 s (18 atoms, 10 k-points, light settings) to 42 s (18 atoms, 20 k-points) on 4 vCPUs, summing to 4.2 min.", "BLYP single point, 4 runs (spin-polarised): from 13 s (36 atoms, 10 k-points, light settings) to 69 s (36 atoms, 40 k-points) on 16 vCPUs, summing to 2.6 min.", "BLYP relaxation (18 atoms, 20 k-points, spin-polarised, 9 steps): 29 s on 16 vCPUs (AMD EPYC).", "BLYP single point with band energies, 2 runs (36 atoms, 40 k-points, spin-polarised): 79 s (bands at 5 k-points) and 2.5 min (bands at 34 k-points) on 16 vCPUs.", "Together these used 2.1 vCPU-hours."]}}